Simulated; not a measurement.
{"formula": "TaVGa", "space_group": "Imma", "property": "magnetic moments under pressure", "method": {"name": "r²SCAN, from cells of slightly less and more volume with the shape and atoms relaxed, at 0 K", "program": "dft", "known_error": "In our tests of r²SCAN on three strongly magnetic metals, the net moment's fall with pressure was within 12% of the measured one in two of them, but three times too small in YFe₂, and in 29 crystals whose d ln m/d ln V was 1 or more, another meta-GGA found no magnetic order in half, and typically differed by a factor of two in the rest."}, "notes": ["The values leave out spin–orbit coupling."], "caution": "The crystal's structure or ground state is in some doubt; see the notes after the results.", "values": {"log_moment_slope_with_log_volume": 8.52, "hydrostatic_bulk_modulus_GPa": 177}, "structure": {"cell": {"a": 4.952, "b": 5.07, "c": 7.244}, "sites": [["Ta", "4e", 0, 0.25, 0.6239], ["V", "4c", 0.25, 0.25, 0.25], ["Ga", "4a", 0, 0, 0]], "relaxed_in": "r²SCAN", "starting_structure": "a calculated one from the Alexandria database"}, "ground_state": {"method": "r²SCAN", "program": "dft", "energy_above_hull_meV_per_atom": 45, "magnetic_order": "antiferromagnetic"}, "notes_on_the_results": {"notes": ["With 2% less and more volume (steps of 0.02 in ln V), and the shape and atoms relaxed, in the same magnetic order, the pressure changes by +3.71 and −3.37 GPa, which is a bulk modulus of 177 GPa. Each 1% of volume changes a by 0.41%, b by 0.34% and c by 0.26%.", "The integral of the spin density's size, which is 0.30 μB per atom, changes by −17.20% when squeezed and by +16.89% when stretched, so d ln m/d ln V is 8.52.", "The remaining notes are on the crystal's structure and ground state.", "Only some starts reach its moments, and DFT often gives such a metal moments that the real one lacks, so this one's may not be real."]}, "run_times": {"this_property": ["r²SCAN relaxation in a fixed cell, 7 runs (12 atoms, 500 k-points, spin-polarised): from 65 s (2 steps) to 2.1 min (3 steps) on 16 vCPUs (Intel Xeon), summing to 10 min."]}}